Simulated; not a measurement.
{"formula": "CaMg5Bi4", "space_group": "P-3m1", "property": "relaxed structure and formation energy", "method": {"name": "r²SCAN+rVV10", "program": "dft", "known_error": "On compounds with a large volume per atom in our tests, it missed measured formation enthalpies by 0.06 eV per atom and volumes by 1.7% on average. Its competing phases and elements may have used one too. Put on one zero, their energies agreed within 0.13 meV per atom in nine of ten, but about one magnetic run in fifty ended in another state."}, "notes": ["A learned potential took the relaxation's first steps, and DFT finished it. No distortion of lower symmetry was looked for, except any that an order of spins or orbitals brings, so the crystal may be unstable against one.", "The values with spin–orbit coupling rest on a further run, with no atom moved. All the others leave it out. In our tests on four compounds of Pb, formation energies lay 0.12 eV per atom below measured enthalpies on average without the coupling, and 0.03 below with it.", "The hull is built from a list of measured and predicted phases of these elements, in the same method. Most of those were relaxed by a learned potential and then loosely by DFT, which in a few left the potential's cell as it was.", "Without spin–orbit coupling, which lowers free atoms of Tl, Pb, Bi and Po, the cohesive energy is too high.", "A label such as Mg1 counts that element's sites, in the structure's order.", "The formation energy is relative to fcc Ca, hcp Mg and rhombohedral Bi.", "Our list of phases has no other structure of this formula, so none was compared.", "Without spin–orbit coupling, the gap in r²SCAN+rVV10 of a compound of Pb, Bi or Po can be far wider than the real one, as it is in PbTe and Bi₂Te₃.", "With spin–orbit coupling a gap in r²SCAN+rVV10 is usually too narrow, so it needn't be nearer the real one than the gap without."], "caution": "Some of these results are doubtful; see the notes after them.", "structure": {"cell": {"a": 4.69, "c": 15.036}, "sites": [["Ca", "1a", 0, 0, 0], ["Mg", "1b", 0, 0, 0.5], ["Mg", "2d", "1/3", "2/3", 0.1919], ["Mg", "2d", "1/3", "2/3", 0.6795], ["Bi", "2d", "1/3", "2/3", 0.3911], ["Bi", "2d", "1/3", "2/3", 0.8766]], "relaxed_in": "r²SCAN+rVV10", "before_relaxation": {"source": "a calculated one, made by putting other elements into a structure from the Materials Project or the Crystallography Open Database and relaxing it with the learned potential PET-OMat", "space_group": "P-3m1", "cell": {"a": 4.768, "c": 15.106}, "sites": [["Ca", "1a", 0, 0, 0], ["Mg", "1b", 0, 0, 0.5], ["Mg", "2d", "1/3", "2/3", 0.1928], ["Mg", "2d", "1/3", "2/3", 0.6788], ["Bi", "2d", "1/3", "2/3", 0.3942], ["Bi", "2d", "1/3", "2/3", 0.8778]]}}, "values": {"formation_energy_eV_per_atom": -0.503, "energy_above_hull_meV_per_atom": 1, "cohesive_energy_eV_per_atom": 2.65, "band_gap_eV": 0.51, "gap_is_direct": false, "least_direct_gap_eV": 0.73, "density_g_per_cm3": 5.78, "volume_Å3_per_atom": 28.64, "magnetic_order": "none", "formation_energy_with_spin_orbit_eV_per_atom": -0.475, "band_gap_with_spin_orbit_eV": 0.0, "dimensions_of_bonding": 3, "is_polar": false, "nearest_neighbours_Å": {"Mg–Bi": 2.9, "Ca–Bi": 3.28}, "neighbours": {"Ca": "6 Bi at 3.28 Å [octahedron]", "Mg1": "6 Bi at 3.16 Å [octahedron, angles 84 to 96°]", "Mg2": "4 Bi (3 at 2.90 and 1 at 2.99 Å) and 3 Mg at 3.33 Å", "Mg3": "4 Bi (3 at 2.91 and 1 at 2.96 Å) and 3 Mg at 3.33 Å", "Bi1": "7 Mg (3 at 2.91, 1 at 2.99 and 3 at 3.16 Å)", "Bi2": "4 Mg (3 at 2.90 and 1 at 2.96 Å) and 3 Ca at 3.28 Å"}, "shortest_distances_of_other_pairs_Å": {"Ca–Mg": 3.96}, "lowest_mixture_of_other_formulas": [{"formula": "Mg3Bi2", "space_group": "P-3m1", "share_of_atoms": 0.5, "formation_energy_eV_per_atom": -0.31, "structure_is_from": "the Materials Project"}, {"formula": "CaMg2Bi2", "space_group": "P-3m1", "share_of_atoms": 0.5, "formation_energy_eV_per_atom": -0.698, "structure_is_from": "the Materials Project"}], "energy_above_that_mixture_meV_per_atom": 1}, "notes_on_the_results": {"notes": ["With a gap as narrow as this crystal's, r²SCAN+rVV10 can put the wrong valley lowest, as it does in Ge.", "No moments survive from a start with parallel spins.", "The band gap is indirect, from Γ to a point near k = (0, 0.44, 0.25). The least direct gap lies at Γ. Here k is in the reciprocal axes of the conventional cell.", "With spin–orbit coupling it has no gap, as the valence and conduction bands touch."]}, "run_times": {"relaxation_and_ground_state": ["r²SCAN+rVV10 single point, 3 runs (10 atoms): from 10 s (54 k-points) to 12 s (192 k-points) on 4 vCPUs (AMD EPYC), summing to 33 s.", "r²SCAN+rVV10 relaxation (10 atoms, 72 k-points, 5 steps): 8 s on 16 vCPUs (AMD EPYC).", "r²SCAN+rVV10 single point with band energies (10 atoms, 98 k-points, bands at 70 k-points): 11 s on 16 vCPUs (AMD EPYC).", "r²SCAN+rVV10 single point with band energies, 3 runs (10 atoms, 98 k-points): from 10 s (bands at 5 k-points) to 16 s (bands at 21 k-points) on 4 vCPUs (AMD EPYC), summing to 40 s.", "r²SCAN+rVV10+SOC single point with band energies (10 atoms, 54 k-points, bands at 9 k-points): 8 s on 16 vCPUs (AMD EPYC).", "Together these used 12 vCPU-minutes."]}}